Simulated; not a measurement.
{"formula": "Rh2VSn", "space_group": "I4/mmm", "property": "magnetic order and moments", "units": {"net spin moment": "μB per formula unit", "spin moment of V": "μB"}, "notes": ["An atom's calculated moment is the spin within a sphere whose radius is about 0.4 of its shortest bond. That isn't what is measured: in an ionic crystal it leaves out part of the ion's spin, a tenth in one test. So no difference from a measured moment is worked out.", "The measured volume is a single paper's, mostly at room temperature, and other papers' can differ from it by 1 or 2%.", "A ground state's magnetic order is among collinear orders.", "A ground state's net spin moment is of the spins alone.", "A ground state's spin moment of V is of the spin within an atomic sphere.", "A hybrid's magnetic order is among a few collinear orders from r²SCAN's search.", "The starting structure is a measured one from the Crystallography Open Database, with 4 atoms in the primitive cell.", "Each ground state has the lowest of a few collinear magnetic orders, which needn't be the real crystal's.", "A method without structure_from relaxed the crystal itself. Its time sums all of its runs on this crystal, with any search of magnetic orders. A method with structure_from starts from that ground state, whose runs its time leaves out, and so does one with relaxed_again_from, which then relaxes the crystal by its own method. Runs on elements and free atoms, which many crystals share, are mostly left out too. Machines differ, so like runs' times can differ severalfold. K-points are counted before symmetry."], "calculated": {"the local density approximation": [{"method": "LDA", "program": "our DFT code", "values": {"magnetic order": "ferromagnetic", "net spin moment": 1.09, "spin moment of V": 0.92}, "volume_above_measured_percent": -4.0, "vCPU_hours": 0.76, "longest_run": "Our DFT code, LDA relaxation (8 atoms, 2,304 k-points, spin-polarised, 4 steps): 48 s on 16 vCPUs (Intel Xeon)"}], "GGAs": [{"method": "AM05", "program": "VASP 6.6.1", "values": {"magnetic order": "ferromagnetic", "net spin moment": 1.13, "spin moment of V": 0.99}, "volume_above_measured_percent": -2.1}, {"method": "BLYP", "program": "our DFT code", "qualified_as": {"net spin moment": "in its own antiferromagnetic order"}, "values": {"magnetic order": "antiferromagnetic", "net spin moment": 0.0, "spin moment of V": 1.36}, "volume_above_measured_percent": 7.7, "vCPU_hours": 3.1, "longest_run": "Our DFT code, BLYP relaxation (16 atoms, 1,024 k-points, spin-polarised, 4 steps): 4.2 min on 16 vCPUs (Intel Xeon)"}, {"method": "PBE", "program": "VASP 6.6.1", "qualified_as": {"magnetic order": "undecided"}, "values": {"magnetic order": "ferromagnetic", "net spin moment": 1.26, "spin moment of V": 1.12}, "volume_above_measured_percent": 2.4}, {"method": "PBE", "program": "our DFT code", "qualified_as": {"magnetic order": "undecided"}, "values": {"magnetic order": "ferromagnetic", "net spin moment": 1.26, "spin moment of V": 1.12}, "volume_above_measured_percent": 2.4, "vCPU_hours": 0.29, "longest_run": "Our DFT code, PBE single point (16 atoms, 180 k-points, spin-polarised, light settings): 34 s on 4 vCPUs (AMD EPYC)"}, {"method": "PBEsol", "program": "our DFT code", "values": {"magnetic order": "ferromagnetic", "net spin moment": 1.17, "spin moment of V": 1.02}, "volume_above_measured_percent": -1.6, "vCPU_hours": 1.3, "longest_run": "Our DFT code, PBEsol relaxation (16 atoms, 864 k-points, spin-polarised, 5 steps): 2.0 min on 16 vCPUs (Intel Xeon)"}, {"method": "PBEsol", "program": "VASP 6.6.1", "values": {"magnetic order": "ferromagnetic", "net spin moment": 1.17, "spin moment of V": 1.02}, "volume_above_measured_percent": -1.6}, {"method": "revPBE", "program": "our DFT code", "qualified_as": {"net spin moment": "in its own antiferromagnetic order"}, "values": {"magnetic order": "antiferromagnetic", "net spin moment": 0.0, "spin moment of V": 1.29}, "volume_above_measured_percent": 4.1, "vCPU_hours": 1.1, "longest_run": "Our DFT code, revPBE single point (16 atoms, 864 k-points, spin-polarised): 67 s on 16 vCPUs (Intel Xeon)"}, {"method": "RPBE", "program": "our DFT code", "qualified_as": {"net spin moment": "in its own antiferromagnetic order"}, "values": {"magnetic order": "antiferromagnetic", "net spin moment": 0.0, "spin moment of V": 1.32}, "volume_above_measured_percent": 4.7, "vCPU_hours": 1.0, "longest_run": "Our DFT code, RPBE single point (16 atoms, 256 k-points, spin-polarised, light settings): 51 s on 16 vCPUs (Intel Xeon)"}], "GGAs with dispersion forces": [{"method": "BEEF-vdW", "program": "VASP 6.6.1", "qualified_as": {"net spin moment": "in its own antiferromagnetic order"}, "values": {"magnetic order": "antiferromagnetic", "net spin moment": 0.0, "spin moment of V": 1.35}, "volume_above_measured_percent": 3.9}, {"method": "optB86b-vdW", "program": "VASP 6.6.1", "qualified_as": {"magnetic order": "undecided"}, "values": {"magnetic order": "ferromagnetic", "net spin moment": 1.22, "spin moment of V": 1.08}, "volume_above_measured_percent": 0.2}, {"method": "optB88-vdW", "program": "VASP 6.6.1", "qualified_as": {"magnetic order": "undecided"}, "values": {"magnetic order": "ferromagnetic", "net spin moment": 1.27, "spin moment of V": 1.14}, "volume_above_measured_percent": 2.2}, {"method": "PBE+D3", "program": "our DFT code", "values": {"magnetic order": "ferromagnetic", "net spin moment": 1.21, "spin moment of V": 1.06}, "volume_above_measured_percent": -1.1, "vCPU_hours": 0.94, "longest_run": "Our DFT code, PBE+D3 relaxation (16 atoms, 864 k-points, spin-polarised, 4 steps): 58 s on 16 vCPUs (AMD EPYC)"}, {"method": "rev-vdW-DF2", "program": "VASP 6.6.1", "qualified_as": {"magnetic order": "undecided"}, "values": {"magnetic order": "ferromagnetic", "net spin moment": 1.21, "spin moment of V": 1.07}, "volume_above_measured_percent": 0.5}, {"method": "revPBE+D3", "program": "our DFT code", "qualified_as": {"magnetic order": "undecided"}, "values": {"magnetic order": "ferromagnetic", "net spin moment": 1.21, "spin moment of V": 1.06}, "volume_above_measured_percent": -2.6, "vCPU_hours": 0.9, "longest_run": "Our DFT code, revPBE+D3 relaxation (16 atoms, 864 k-points, spin-polarised, 4 steps): 38 s on 16 vCPUs (AMD EPYC)"}, {"method": "rVV10", "program": "VASP 6.6.1", "qualified_as": {"magnetic order": "undecided"}, "values": {"magnetic order": "ferromagnetic", "net spin moment": 1.23, "spin moment of V": 1.06}, "volume_above_measured_percent": 4.6}, {"method": "vdW-DF-cx", "program": "VASP 6.6.1", "qualified_as": {"magnetic order": "undecided"}, "values": {"magnetic order": "ferromagnetic", "net spin moment": 1.2, "spin moment of V": 1.06}, "volume_above_measured_percent": -1.1}, {"method": "vdW-DF2", "program": "VASP 6.6.1", "qualified_as": {"magnetic order": "undecided"}, "values": {"magnetic order": "ferromagnetic", "net spin moment": 1.46, "spin moment of V": 1.31}, "volume_above_measured_percent": 10.9}, {"method": "vdW-DF3-opt2", "program": "VASP 6.6.1", "qualified_as": {"magnetic order": "undecided"}, "values": {"magnetic order": "ferromagnetic", "net spin moment": 1.2, "spin moment of V": 1.06}, "volume_above_measured_percent": 0.2}], "meta-GGAs": [{"method": "LAK", "program": "VASP 6.6.1", "qualified_as": {"net spin moment": "in its own antiferromagnetic order"}, "values": {"magnetic order": "antiferromagnetic", "net spin moment": 0.0, "spin moment of V": 1.93}, "volume_above_measured_percent": 6.6}, {"method": "OFR2", "program": "VASP 6.6.1", "qualified_as": {"magnetic order": "undecided", "net spin moment": "in its own antiferromagnetic order"}, "values": {"magnetic order": "antiferromagnetic", "net spin moment": 0.0, "spin moment of V": 1.26}, "volume_above_measured_percent": -0.9}, {"method": "r²SCAN", "program": "our DFT code", "qualified_as": {"net spin moment": "in its own antiferromagnetic order"}, "notes": ["In our tests r²SCAN made most magnetic metals' net moments too large, a few by over half. A weak moment can be several times too large, and even a large one may not be real."], "values": {"magnetic order": "antiferromagnetic", "net spin moment": 0.0, "spin moment of V": 1.8}, "volume_above_measured_percent": 1.3, "vCPU_hours": 1.6, "longest_run": "Our DFT code, r²SCAN relaxation (8 atoms, 1,728 k-points, spin-polarised, 4 steps): 57 s on 16 vCPUs (Intel Xeon)"}, {"method": "r²SCAN", "program": "VASP 6.6.1", "qualified_as": {"net spin moment": "in its own antiferromagnetic order"}, "notes": ["In our tests r²SCAN made most magnetic metals' net moments too large, a few by over half. A weak moment can be several times too large, and even a large one may not be real."], "values": {"magnetic order": "antiferromagnetic", "net spin moment": 0.0, "spin moment of V": 1.81}, "volume_above_measured_percent": 1.6}, {"method": "r²SCAN", "program": "ABINIT 10.8.3", "qualified_as": {"magnetic order": "undecided"}, "notes": ["In our tests r²SCAN made most magnetic metals' net moments too large, a few by over half. A weak moment can be several times too large, and even a large one may not be real."], "values": {"magnetic order": "ferromagnetic", "net spin moment": 1.89, "spin moment of V": 1.69}, "volume_above_measured_percent": 1.3}, {"method": "r²SCAN+D3", "program": "our DFT code", "qualified_as": {"magnetic order": "undecided", "net spin moment": "in its own antiferromagnetic order"}, "notes": ["In our tests, without D3, r²SCAN made most magnetic metals' net moments too large, a few by over half. A weak moment can be several times too large, and even a large one may not be real."], "values": {"magnetic order": "antiferromagnetic", "net spin moment": 0.0, "spin moment of V": 1.75}, "volume_above_measured_percent": -0.3, "vCPU_hours": 1.2, "longest_run": "Our DFT code, r²SCAN+D3 relaxation (16 atoms, 864 k-points, spin-polarised, 6 steps): 67 s on 16 vCPUs (AMD EPYC)"}, {"method": "r²SCAN+D4", "program": "our DFT code", "qualified_as": {"net spin moment": "in its own antiferromagnetic order"}, "notes": ["In our tests, without D4, r²SCAN made most magnetic metals' net moments too large, a few by over half. A weak moment can be several times too large, and even a large one may not be real."], "values": {"magnetic order": "antiferromagnetic", "net spin moment": 0.0, "spin moment of V": 1.77}, "volume_above_measured_percent": 0.3, "vCPU_hours": 1.5, "longest_run": "Our DFT code, r²SCAN+D4 single point (16 atoms, 256 k-points, spin-polarised, light settings): 56 s on 16 vCPUs (Intel Xeon)"}, {"method": "r²SCAN+rVV10", "program": "our DFT code", "qualified_as": {"magnetic order": "undecided", "net spin moment": "in its own antiferromagnetic order"}, "notes": ["In our tests, without rVV10, r²SCAN made most magnetic metals' net moments too large, a few by over half. A weak moment can be several times too large, and even a large one may not be real."], "values": {"magnetic order": "antiferromagnetic", "net spin moment": 0.0, "spin moment of V": 1.75}, "volume_above_measured_percent": 0.2, "vCPU_hours": 1.9, "longest_run": "Our DFT code, r²SCAN+rVV10 single point (16 atoms, 864 k-points, spin-polarised): 83 s on 16 vCPUs (Intel Xeon)"}, {"method": "SCAN", "program": "VASP 6.6.1", "qualified_as": {"magnetic order": "undecided", "net spin moment": "in its own antiferromagnetic order"}, "values": {"magnetic order": "antiferromagnetic", "net spin moment": 0.0, "spin moment of V": 1.65}, "volume_above_measured_percent": 0.0}], "hybrid functionals": [{"method": "B3LYP", "program": "our DFT code", "qualified_as": {"magnetic order": "undecided", "net spin moment": "in its own antiferromagnetic order"}, "notes": ["In a magnetic alloy or element, B3LYP has several states of the d orbitals, and one of lower symmetry may lie below this one. In our tests in HSE06 one did in four of eight such metals, by 0.04 to 0.21 eV per atom. Opposed spins can themselves lower the symmetry and reach such a state, so the difference between the two orders may be off by as much."], "values": {"magnetic order": "antiferromagnetic", "net spin moment": 0.0, "spin moment of V": 2.05}, "volume_above_measured_percent": 5.7, "vCPU_hours": 52, "longest_run": "Our DFT code, B3LYP relaxation (16 atoms, 128 k-points, spin-polarised, 5 steps): 70 min on 32 vCPUs (Intel Xeon)"}, {"method": "HSE06", "program": "our DFT code", "qualified_as": {"magnetic order": "undecided", "net spin moment": "in its own antiferromagnetic order"}, "notes": ["In a magnetic alloy or element, HSE06 has several states of the d orbitals, and one of lower symmetry may lie below this one. In our tests in HSE06 one did in four of eight such metals, by 0.04 to 0.21 eV per atom. Opposed spins can themselves lower the symmetry and reach such a state, so the difference between the two orders may be off by as much."], "values": {"magnetic order": "antiferromagnetic", "net spin moment": 0.0, "spin moment of V": 2.03}, "volume_above_measured_percent": 1.3, "vCPU_hours": 19, "longest_run": "Our DFT code, HSE06 relaxation (16 atoms, 128 k-points, spin-polarised, 5 steps): 15 min on 32 vCPUs (AMD EPYC)"}, {"method": "HSE06+D3", "program": "our DFT code", "qualified_as": {"magnetic order": "undecided", "net spin moment": "in its own antiferromagnetic order"}, "notes": ["In a magnetic alloy or element, HSE06+D3 has several states of the d orbitals, and one of lower symmetry may lie below this one. In our tests in HSE06 one did in four of eight such metals, by 0.04 to 0.21 eV per atom. Opposed spins can themselves lower the symmetry and reach such a state, so the difference between the two orders may be off by as much."], "values": {"magnetic order": "antiferromagnetic", "net spin moment": 0.0, "spin moment of V": 1.98}, "volume_above_measured_percent": -3.1, "vCPU_hours": 29, "longest_run": "Our DFT code, HSE06+D3 relaxation (16 atoms, 128 k-points, spin-polarised, 6 steps): 24 min on 32 vCPUs (AMD EPYC)"}, {"method": "HSEsol", "program": "our DFT code", "qualified_as": {"magnetic order": "undecided", "net spin moment": "in its own antiferromagnetic order"}, "notes": ["In a magnetic alloy or element, HSEsol has several states of the d orbitals, and one of lower symmetry may lie below this one. In our tests in HSE06 one did in four of eight such metals, by 0.04 to 0.21 eV per atom. Opposed spins can themselves lower the symmetry and reach such a state, so the difference between the two orders may be off by as much."], "values": {"magnetic order": "antiferromagnetic", "net spin moment": 0.0, "spin moment of V": 1.99}, "volume_above_measured_percent": -1.3, "vCPU_hours": 35, "longest_run": "Our DFT code, HSEsol relaxation (16 atoms, 128 k-points, spin-polarised, 6 steps): 34 min on 32 vCPUs (Intel Xeon)"}, {"method": "PBE0", "program": "our DFT code", "qualified_as": {"magnetic order": "undecided", "net spin moment": "in its own antiferromagnetic order"}, "notes": ["In a magnetic alloy or element, PBE0 has several states of the d orbitals, and one of lower symmetry may lie below this one. In our tests in HSE06 one did in four of eight such metals, by 0.04 to 0.21 eV per atom. Opposed spins can themselves lower the symmetry and reach such a state, so the difference between the two orders may be off by as much."], "values": {"magnetic order": "antiferromagnetic", "net spin moment": 0.0, "spin moment of V": 2.05}, "volume_above_measured_percent": 1.3, "vCPU_hours": 25, "longest_run": "Our DFT code, PBE0 relaxation (16 atoms, 128 k-points, spin-polarised, 5 steps): 21 min on 32 vCPUs (AMD EPYC)"}, {"method": "r²SCAN0", "program": "our DFT code", "qualified_as": {"magnetic order": "undecided", "net spin moment": "in its own antiferromagnetic order"}, "notes": ["In a magnetic alloy or element, r²SCAN0 has several states of the d orbitals, and one of lower symmetry may lie below this one. In our tests in HSE06 one did in four of eight such metals, by 0.04 to 0.21 eV per atom. Opposed spins can themselves lower the symmetry and reach such a state, so the difference between the two orders may be off by as much."], "values": {"magnetic order": "antiferromagnetic", "net spin moment": 0.0, "spin moment of V": 2.04}, "volume_above_measured_percent": 0.2, "vCPU_hours": 29, "longest_run": "Our DFT code, r²SCAN0 relaxation (16 atoms, 128 k-points, spin-polarised, 5 steps): 23 min on 32 vCPUs (AMD EPYC)"}, {"method": "r²SCANh", "program": "our DFT code", "qualified_as": {"magnetic order": "undecided", "net spin moment": "in its own antiferromagnetic order"}, "notes": ["In a magnetic alloy or element, r²SCANh has several states of the d orbitals, and one of lower symmetry may lie below this one. In our tests in HSE06 one did in four of eight such metals, by 0.04 to 0.21 eV per atom. Opposed spins can themselves lower the symmetry and reach such a state, so the difference between the two orders may be off by as much."], "values": {"magnetic order": "antiferromagnetic", "net spin moment": 0.0, "spin moment of V": 1.99}, "volume_above_measured_percent": 1.1, "vCPU_hours": 23, "longest_run": "Our DFT code, r²SCANh relaxation (16 atoms, 128 k-points, spin-polarised, 6 steps): 20 min on 32 vCPUs (AMD EPYC)"}]}, "without_a_value": [{"methods": ["PBE+U in our DFT code"], "why": "Our set-up doesn't run it: PBE+U's Hubbard U and elements' energies were fitted to oxides, and don't hold in an alloy."}, {"methods": ["revTPSS in VASP"], "why": "Our set-up doesn't run it."}, {"methods": ["MS2 in VASP"], "why": "It gave no result. The electrons did not reach self-consistency."}, {"methods": ["r²SCAN-L in VASP"], "why": "Our set-up doesn't run it."}]}